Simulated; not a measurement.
{"formula": "IrO2", "space_group": "P4_2/mnm", "property": "lattice thermal conductivity", "of": {"temperature_K": 600}, "method": {"name": "the phonons' Boltzmann equation with three-phonon, four-phonon and isotope scattering but none by electrons, and wave-like tunnelling between branches, on forces from r²SCAN", "program": "The DFT code, phono3py 4.13 and FourPhonon 1.3, with our own scripts for the force constants", "known_error": "In our test on six metals, against the lattice's part in published calculations that have the electrons' scattering, three came within 15% and three were about 2 to 4 times too high, and four carbides and nitrides that we checked for their high values were 4 to 9 times too high."}, "notes": ["The conductivity is a mean over directions, for the perfect lattice as it is at 0 K, whether or not that survives to this temperature.", "The force constants were fitted to the forces in 108 randomly displaced supercells, without the long-range forces of Born charges, which need a gap.", "In r²SCAN the crystal has no gap, or one of under 0.1 eV. Heat that electrons carry, which is most of a good metal's, is left out, and so is their scattering of phonons. In our test, InAs, InSb and black phosphorus, whose calculated gaps are under 0.1 eV, came within 13% of their measured conductivities. Cu, TiC and θ-TaN came within 15% of the lattice's part in published calculations that have that scattering, but W was 4 times as high. Al was about 2 to 3.5 times as high as published even without it.", "The strongest bonds set the cubic forces' share, which says little of a loosely held atom.", "The carriers' medians are weighted by the heat that each mode carries, and that of the free path needn't be the product of the other two. These medians follow whichever modes still carry the heat, so more scattering can raise them.", "The carriers' speed along a direction is only its part that way, and the figures that name no direction are of the mean.", "Branches are counted from the lowest at each wavevector.", "The phonons' mesh has 2,057 wavevectors, and a listed mode's share of the heat is that of all its equivalent wavevectors together. The modes nearest Γ also stand for the longer waves that the mesh misses, so their shares, and those of the lowest frequencies, depend on the mesh.", "The grains' walls are taken to scatter every phonon.", "The heat capacity and the diffusivity too are the vibrations' alone.", "The supercells' electrons are smeared by 0.2 eV, which weakens any anomaly that comes from the Fermi surface.", "Wavevectors q are in the reciprocal axes of the conventional cell.", "The values leave out spin–orbit coupling."], "caution": "Some of these results are doubtful; see the notes after them.", "structure": {"cell": {"a": 4.487, "c": 3.162}, "sites": [["Ir", "2a", 0, 0, 0], ["O", "4f", 0.3086, 0.3086, 0]], "relaxed_in": "r²SCAN", "starting_structure": "a measured one from the Crystallography Open Database"}, "values": {"conductivity_W_per_m_K": 69, "conductivity_by_axis_W_per_m_K": {"a": 50, "b": 50, "c": 110}, "isotopically_pure_conductivity_W_per_m_K": 70, "conductivity_in_100_nm_grains_W_per_m_K": 37, "lattice_thermal_diffusivity_mm2_per_s": 20, "isochoric_heat_capacity_MJ_per_m3_K": 3.5, "heat_carriers": {"median_free_path_nm": 78, "median_speed_km_per_s": 3.5, "median_lifetime_ps": 19, "percent_of_heat_capacity_that_carries_half_the_heat": 4.9}, "heat_carriers_along_the_best_direction": {"median_speed_km_per_s": 3.0, "median_lifetime_ps": 17, "percent_of_heat_capacity_that_carries_half_the_heat": 3.8}, "heat_carriers_along_the_worst_direction": {"median_speed_km_per_s": 2.6, "median_lifetime_ps": 21, "percent_of_heat_capacity_that_carries_half_the_heat": 1.8}, "frequency_below_which_heat_is_carried_cm-1": {"50%": 133, "90%": 240}, "percent_of_heat_by_frequency_cm-1": {"0 to 50": 13, "50 to 100": 19, "100 to 150": 28, "150 to 200": 19, "200 to 250": 13, "250 to 300": 5, "over 300": 4}, "percent_of_heat_by_branch": {"1": 27, "2": 19, "3": 24, "4": 7, "5": 11, "6": 6, "7 to 18": 5}, "modes_that_carry_the_most_heat": [{"branch": 3, "at": "q = (1/11, 0, 0)", "equivalent_wavevectors": 4, "frequency_cm-1": 36, "speed_km_per_s": 5.3, "lifetime_ps": 200, "percent_of_heat": 2.0}, {"branch": 3, "at": "q = (1/11, 0, 1/17)", "equivalent_wavevectors": 8, "frequency_cm-1": 59, "speed_km_per_s": 6.8, "lifetime_ps": 58, "percent_of_heat": 1.6}, {"branch": 3, "at": "q = (0, 0, 1/17)", "equivalent_wavevectors": 2, "frequency_cm-1": 47, "speed_km_per_s": 7.6, "lifetime_ps": 150, "percent_of_heat": 1.4}, {"branch": 1, "at": "q = (1/11, 0, 0)", "equivalent_wavevectors": 4, "frequency_cm-1": 22, "speed_km_per_s": 3.3, "lifetime_ps": 270, "percent_of_heat": 1.0}, {"branch": 1, "at": "q = (1/11, 0, 1/17)", "equivalent_wavevectors": 8, "frequency_cm-1": 31, "speed_km_per_s": 3.4, "lifetime_ps": 130, "percent_of_heat": 0.9}, {"branch": 3, "at": "q = (2/11, 1/11, 2/17)", "equivalent_wavevectors": 16, "frequency_cm-1": 124, "speed_km_per_s": 6.0, "lifetime_ps": 27, "percent_of_heat": 0.9}, {"branch": 1, "at": "q = (2/11, 1/11, 1/17)", "equivalent_wavevectors": 16, "frequency_cm-1": 45, "speed_km_per_s": 3.8, "lifetime_ps": 64, "percent_of_heat": 0.8}, {"branch": 3, "at": "q = (1/11, 1/11, 1/17)", "equivalent_wavevectors": 8, "frequency_cm-1": 75, "speed_km_per_s": 6.4, "lifetime_ps": 36, "percent_of_heat": 0.8}], "heat_capacity_weighted_anharmonic_linewidth_percent_of_frequency": 0.71, "cubic_forces_at_classical_thermal_displacements_percent_of_harmonic": 15, "four_phonon_percent_of_heat_carrying_phonons_scattering": 9, "tunnelling_percent_of_conductivity": 0}, "ground_state": {"method": "r²SCAN", "program": "dft", "energy_above_hull_meV_per_atom": 0, "magnetic_order": "none"}, "notes_on_the_results": {"notes": ["Its phonons live so long that scattering by electrons, which is left out, may well dominate. So the conductivity may be several times too high, and fall too fast with temperature.", "The conductivity would be 12% higher without four-phonon scattering, and 8% lower in the relaxation-time approximation.", "Our own correction for the longest sound waves, which phono3py's mesh samples poorly, gives 5% of the conductivity.", "A separate calculation of its harmonic spectrum, by frozen waves, found no imaginary mode at its own wavevectors."]}, "run_times": {"this_property": ["Drawing of randomly displaced supercells: 1 s on 4 vCPUs (AMD EPYC).", "r²SCAN single point, 112 runs: from 5 s (18 atoms, 96 k-points) to 68 s (30 atoms, 150 k-points) on 16 vCPUs, summing to 30 min.", "phono3py and FourPhonon, phonon Boltzmann transport with three-phonon scattering and randomly sampled four-phonon processes, after a fit of force constants to given forces (6 atoms, 2,057 three-phonon q-points): 3.7 min on 16 vCPUs (AMD EPYC).", "Together these used 9.0 vCPU-hours."]}}